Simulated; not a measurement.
{"formula": "Ti4ZnAlO2", "space_group": "P-6m2", "property": "orbital make-up of the electronic states", "method": {"name": "r²SCAN, with Löwdin's projections of the states", "program": "our DFT code", "known_error": "In our tests on 61 crystals, our DFT code and VASP agreed within 0.05 eV on a centre and 1 point on a share nine times in ten, but another choice of orbitals often changes a share by 10 to 60% of itself, and typically moves a centre by 0.1 eV, or by 0.3 for an early metal's d and 0.7 for a metal's p."}, "notes": ["Our DFT code projects the states on free atoms' orbitals, made orthogonal by Löwdin's method, and our own script averages over energy, so counts and shares are approximate.", "A shell's centre is the mean energy of the middle 80% of its filled states, over all its element's atoms, and its marks are the means around their 10% and 90% points. Its count includes its share of the bonds, so a formally empty shell has one too.", "What a shell has below the lowest energy that is counted, as in the 2s bands of N, O and F, is left out, so its count can be short.", "In our tests against measurement (in arXiv:1505.05245 and arXiv:2007.11150), r²SCAN put the d states of Zn and Cd 1.6 to 3.2 eV too high.", "Energies are from the Fermi level, and states are counted down to −12 eV, or −17 for Zn 3d. A shell may have gaps between its marks, so its centre is a mean and needn't be a level. Weight in a distant band can pull a mark far out, and the centre too.", "Densities of states are of both spins, and are converged to about 5%, except beside narrow peaks and in dips. Those at the Fermi level are averaged over about 0.1 eV, so beside a steep edge they take in its tail.", "The rest of the states lies in shells that aren't named, such as most elements' outer s, or in no orbital, as between the atoms. Most metals' empty p shells aren't projected on, so their neighbours' counts and shares take in part of that weight.", "The remaining notes are on the crystal's structure and ground state.", "r²SCAN can give a metal moments that are too large, or that the real one lacks, and can choose the wrong order."], "caution": "The crystal's structure or ground state is in some doubt; see the notes after the results.", "values": {"filled_shells": {"Ti 3d": {"electrons_per_atom": 2.9, "centre_eV": -1.97, "lower_mark_eV": -7.3, "upper_mark_eV": -0.3}, "Zn 3d": {"electrons_per_atom": 9.9, "centre_eV": -7.07, "lower_mark_eV": -7.4, "upper_mark_eV": -6.8}, "Al 3p": {"electrons_per_atom": 2.3, "centre_eV": -3.17, "lower_mark_eV": -6.9, "upper_mark_eV": -1.2}, "O 2p": {"electrons_per_atom": 5.0, "centre_eV": -7.51, "lower_mark_eV": -8.5, "upper_mark_eV": -6.2}}, "states_at_the_fermi_level_per_eV_per_atom": 0.36, "mean_states_per_eV_per_atom_in_ranges_from_the_fermi_level": {"−1.5 to 0 eV": 0.65, "−0.3 to 0 eV": 0.46, "0 to 0.3 eV": 0.61, "0 to 1.5 eV": 0.69}, "shares_at_the_fermi_level_percent": {"Ti 3d": 88, "O 2p": 4, "Al 3p": 2, "Zn 3d": 1, "the rest": 6}, "states_at_the_fermi_level_per_eV_per_atom_of_its_element": {"Ti 3d": 0.63, "Zn 3d": 0.015, "Al 3p": 0.044, "O 2p": 0.062}}, "structure": {"cell": {"a": 2.911, "c": 13.988}, "sites": [["Ti", "2g", 0, 0, 0.3424], ["Ti", "2h", "1/3", "2/3", 0.1561], ["Zn", "1a", 0, 0, 0], ["Al", "1d", "1/3", "2/3", 0.5], ["O", "2i", "2/3", "1/3", 0.2482]], "relaxed_in": "r²SCAN", "starting_structure": "a calculated one from the Open Quantum Materials Database"}, "ground_state": {"method": "r²SCAN", "program": "our DFT code", "energy_above_hull_meV_per_atom": 116, "magnetic_order": "ferromagnetic", "kind_of_order_is_decided_in_this_method": false}, "notes_on_the_results": {"notes": ["Within 1.5 eV of the Fermi level the density of states, per eV and atom and averaged over about 0.1 eV, is highest (1.00) at +1.30 eV. Within 1.5 eV of the Fermi level it is lowest (0.35) at −0.05 eV.", "The remaining notes are on the crystal's structure and ground state.", "The magnetic order is undecided, since the lowest states are too close to rank with confidence."]}, "run_times": {"this_property": ["Our DFT code, r²SCAN single point with density of states (8 atoms, 588 k-points, 3,380-point k-mesh for the density of states, spin-polarised): 42 s on 16 vCPUs (Intel Xeon)."]}}